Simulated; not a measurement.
{"formula": "CaCuZn", "space_group": "C2/m", "property": "orbital make-up of the electronic states", "method": {"name": "r²SCAN, with Löwdin's projections of the states", "program": "our DFT code", "known_error": "In our tests on 61 crystals, our DFT code and VASP agreed within 0.05 eV on a centre and 1 point on a share nine times in ten, but another choice of orbitals often changes a share by 10 to 60% of itself, and typically moves a centre by 0.1 eV, or by 0.3 for an early metal's d and 0.7 for a metal's p."}, "notes": ["Our DFT code projects the states on free atoms' orbitals, made orthogonal by Löwdin's method, and our own script averages over energy, so counts and shares are approximate.", "A shell's centre is the mean energy of the middle 80% of its filled states, over all its element's atoms, and its marks are the means around their 10% and 90% points. Its count includes its share of the bonds, so a formally empty shell has one too.", "In our tests against measurement (in arXiv:1505.05245 and arXiv:2007.11150), r²SCAN put the d states of Zn and Cd 1.6 to 3.2 eV too high.", "Energies are from the Fermi level, and states are counted down to −12 eV, or −17 for Zn 3d. A shell may have gaps between its marks, so its centre is a mean and needn't be a level. Weight in a distant band can pull a mark far out, and the centre too.", "Densities of states are of both spins, and are converged to about 5%, except beside narrow peaks and in dips. Those at the Fermi level are averaged over about 0.1 eV, so beside a steep edge they take in its tail.", "The empty d shell of Ca is projected on for the shares, and not for the counts.", "The d shell of Ca is wide enough to take in part of the neighbours' states, so its weight at the Fermi level can be too high."], "caution": "Some of these results are doubtful; see the notes after them.", "structure": {"cell": {"a": 10.165, "b": 4.393, "c": 7.175, "beta": 133.36}, "sites": [["Ca", "4i", 0.056, 0, 0.3059], ["Cu", "4i", 0.3425, 0, 0.2787], ["Zn", "4i", 0.3276, 0, 0.9013]], "relaxed_in": "r²SCAN", "starting_structure": "a calculated one from the Alexandria database"}, "values": {"filled_shells": {"Cu 3d": {"electrons_per_atom": 9.8, "centre_eV": -3.0, "lower_mark_eV": -3.5, "upper_mark_eV": -2.4}, "Zn 3d": {"electrons_per_atom": 10.0, "centre_eV": -7.39, "lower_mark_eV": -7.6, "upper_mark_eV": -7.2}}, "states_at_the_fermi_level_per_eV_per_atom": 0.54, "mean_states_per_eV_per_atom_in_ranges_from_the_fermi_level": {"−1.5 to 0 eV": 0.38, "−0.3 to 0 eV": 0.52, "0 to 0.3 eV": 0.55, "0 to 1.5 eV": 0.51}, "shares_at_the_fermi_level_percent": {"Ca 3d": 35, "Cu 3d": 4, "the rest": 60}, "states_at_the_fermi_level_per_eV_per_atom_of_its_element": {"Ca 3d": 0.56, "Cu 3d": 0.071, "Zn 3d": 0.006}}, "ground_state": {"method": "r²SCAN", "program": "our DFT code", "energy_above_hull_meV_per_atom": 18, "magnetic_order": "none"}, "notes_on_the_results": {"notes": ["Within 1.5 eV of the Fermi level the density of states, per eV and atom and averaged over about 0.1 eV, is highest (0.57) at +1.20 eV. Within 1.5 eV of the Fermi level it is lowest (0.27) at −1.15 eV.", "The rest of the states lies in shells that aren't named, such as most elements' outer s, or in no orbital, as between the atoms. At the Fermi level it is so large that the named shells are a poor description. Most metals' empty p shells aren't projected on, so their neighbours' counts and shares take in part of that weight.", "The remaining notes are on the crystal's structure and ground state.", "Learned potentials relaxed some other structures of this formula and put them higher, and DFT didn't calculate them, so one may still be lower."]}, "run_times": {"this_property": ["Our DFT code, r²SCAN single point with density of states, 2 runs (6 atoms, 10×10×10 k-mesh, 17×17×17 k-mesh for the density of states): 43 s each on 16 vCPUs (AMD EPYC).", "Of these, the runs added for the analysis of the shells (methods run: r²SCAN) used 11 vCPU-minutes.", "Of these, the runs added for the analysis of the Fermi level (methods run: r²SCAN) used 11 vCPU-minutes.", "A calculation may also rest on runs that weren't added for it."]}}